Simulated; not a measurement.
{"formula": "ZnH4C4O4", "space_group": "C2/c", "property": "orbital make-up of the electronic states", "method": {"name": "r²SCAN, with Löwdin's projections of the states", "program": "our DFT code", "known_error": "In our tests on 61 crystals, our DFT code and VASP agreed within 0.05 eV on a centre and 1 point on a share nine times in ten, but another choice of orbitals often changes a share by 10 to 60% of itself, and typically moves a centre by 0.1 eV, or by 0.3 for an early metal's d and 0.7 for a metal's p."}, "notes": ["Our DFT code projects the states on free atoms' orbitals, made orthogonal by Löwdin's method, and our own script averages over energy, so counts and shares are approximate.", "A shell's centre is the mean energy of the middle 80% of its filled states, over all its element's atoms, and its marks are the means around their 10% and 90% points. Its count includes its share of the bonds, so a formally empty shell has one too.", "What a shell has below the lowest energy that is counted, as in the 2s bands of N, O and F, is left out, so its count can be short.", "In our tests against measurement (in arXiv:1505.05245 and arXiv:2007.11150), r²SCAN put the d states of Zn and Cd 1.6 to 3.2 eV too high.", "Energies are from the valence-band top, and states are counted down to −12 eV, or −17 for Zn 3d. A shell may have gaps between its marks, so its centre is a mean and needn't be a level. Weight in a distant band can pull a mark far out, and the centre too.", "The shares of the highest filled and the lowest empty state are means over any states that are degenerate with them. Those within 0.3 eV can differ, since a flatter band nearby can outweigh that state.", "The rest of the states lies in shells that aren't named, such as most elements' outer s, or in no orbital, as between the atoms. Most metals' empty p shells aren't projected on, so their neighbours' counts and shares take in part of that weight.", "The remaining notes are on the crystal's structure and ground state.", "The gap in r²SCAN is typically 20 to 30% too narrow, by our tests."], "structure": {"cell": {"a": 7.09, "b": 6.622, "c": 11.725, "beta": 102.52}, "sites": [["Zn", "4e", 0, 0.0177, 0.25], ["H", "8f", 0.1194, 0.3564, 0.5914], ["H", "8f", 0.2145, 0.4969, 0.4932], ["C", "8f", 0.0985, 0.4966, 0.5412], ["C", "8f", 0.1338, 0.3322, 0.1278], ["O", "8f", 0.0071, 0.1955, 0.1185], ["O", "8f", 0.2133, 0.1728, 0.7929]], "relaxed_in": "r²SCAN", "starting_structure": "a measured one from the Crystallography Open Database"}, "values": {"filled_shells": {"Zn 3d": {"electrons_per_atom": 9.9, "centre_eV": -3.77, "lower_mark_eV": -5.5, "upper_mark_eV": -2.2}, "H 1s": {"electrons_per_atom": 0.7, "centre_eV": -4.18, "lower_mark_eV": -9.4, "upper_mark_eV": -1.8}, "C 2p": {"electrons_per_atom": 2.5, "centre_eV": -4.51, "lower_mark_eV": -8.3, "upper_mark_eV": -1.5}, "O 2p": {"electrons_per_atom": 4.8, "centre_eV": -2.91, "lower_mark_eV": -7.3, "upper_mark_eV": -0.2}}, "shares_within_0.3_eV_of_the_valence_band_top_percent": {"O 2p": 79, "Zn 3d": 9, "C 2p": 8, "H 1s": 1, "the rest": 3}, "shares_within_0.3_eV_of_the_conduction_band_bottom_percent": {"C 2p": 47, "O 2p": 29, "H 1s": 12, "the rest": 11}, "shares_of_the_highest_filled_state_percent": {"O 2p": 82, "Zn 3d": 12, "C 2p": 4, "the rest": 2}, "shares_of_the_lowest_empty_state_percent": {"C 2p": 48, "O 2p": 30, "H 1s": 12, "the rest": 10}}, "ground_state": {"method": "r²SCAN", "program": "our DFT code", "energy_above_hull_meV_per_atom": 104, "magnetic_order": "none"}, "run_times": {"this_property": ["Our DFT code, r²SCAN single point with density of states (26 atoms, 108 k-points, 720-point k-mesh for the density of states): 27 s on 16 vCPUs (AMD EPYC)."]}}